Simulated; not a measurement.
{"what": "The least recoil energy that knocks Cl off a surface, as in sputtering and in the ion step of plasma atomic layer etching", "surface": "amorphous HfO₂ with 6.7 OH per nm², then modified (OH replaced by Cl: 1 in the cell, or 0.8 per nm²)", "kick": "It's given to the Cl atom, along the outward normal.", "series": "Other records change the material, its ending, the modifier, its coverage, the kicked atoms or the angle.", "method": "Born–Oppenheimer molecular dynamics in plane-wave PAW DFT, with r²SCAN in VASP, a cutoff of 400 eV and no dipole correction. It has Γ alone, Gaussian smearing of 0.08 eV, whose free energy it follows, and the PAW files Cl, H, Hf_pv and O.", "search": "The kicked atoms are given one common velocity, and the rest start still, at 0 K. Velocity Verlet moves them on VASP's forces, with no thermostat and a time step that keeps each move under about 0.1 Å. As bonds stretch, the electrons are solved again from spin-polarised starts, and a lower state is taken. A trial near the threshold then goes back to about where that state became the lower. The energy that it still gains is added to the outward motion of the kicked atoms and their ligands. A trial ends once the leading atom has turned back, or has come clear, with whatever it carries, by 2.5 Å more than the covalent radii's sum and at least 4 Å, or by 0.8 Å less once it's over the whole slab and pulled by under 0.2 eV/Å. One that does neither in 1.6 ps or 700 steps, or that nears the slab's next image, counts as not leaving. One that is clear counts as leaving if it has energy to spare. That is its kinetic energy along the normal, less the binding that remains and the numerical drift of the total energy, of which a hot molecule, or one with atoms that weren't kicked, is charged only its rise's share. The binding comes from the slab and the fragment calculated apart, each neutral and as it stands. Kicks are tried until one that takes it off and one that doesn't lie within 6%. That assumes that a stronger kick never does less, which can fail where the atom runs into others or can take them with it. Where that seemed likely, a weaker kick was tried too.", "limits": "This is one site and one direction, and counts only the first flight. What leaves is taken to be neutral, and the electrons stay in their lowest state that was found. Their total spin is free to change, which a real flight may be too quick for, and would then cost more. There are no vibrations, which would spread the threshold, and no spin–orbit coupling, which would lower it for a heavy open-shell atom. It isn't the ion energy at which sputtering begins, since an ion passes on only part of its energy, and that has to be turned outwards.", "check_against_measurements": "Three thresholds in r²SCAN were checked against electron-beam damage. A threshold's largest part is the energy to free an atom, which was checked by 24 elements' cohesive energies, without zero-point or spin–orbit terms. In r²SCAN those are a mean of 0.36 eV (6%) off, and the differences between elements 0.51 eV (25%), of which 94% have the right sign. The three thresholds meet the marks that were set beforehand, and those differences miss theirs, of 20%. Neither check has a surface of this sort, so it's unchecked.", "slab": "Hf₂₈ClH₁₃O₆₂, over 119 Å². The slab was cut from a glass that the learned potential PET-MAD-S 1.6 quenched from the melt, and that r²SCAN+rVV10 relaxed to zero stress. Its lower part is held, and carries three split water molecules. That potential placed the water, and annealed the slab, and r²SCAN+rVV10 then chose among several forms. Of the surface before its modification: This is one patch of 1.2 nm² of one glass, whose sites differ from each other and from other patches'. The modified layer is the lowest, in r²SCAN+rVV10 in our DFT code, of those that learned potentials proposed after 4,725 trial structures. A plasma leaves a layer that is less ordered, and often thicker. Its lattice is r²SCAN+rVV10's, from our DFT code. Its free atoms were relaxed in r²SCAN in VASP, to a largest force of 0.03 eV/Å.", "threshold_in_r²SCAN": {"eV": 6.27, "between_eV": [6.08, 6.414], "found": "where the spare energy vanishes, by interpolation", "the_Cl_leaves_just_above_it_as": "Cl", "ratio_to_the_frozen_removal_energy": 1.09}, "doubts": ["Some of these results are doubtful; see the notes after them."], "the_kicked_atoms": {"about": "In r²SCAN, before the kick. Bonds are judged by distance, up to 1.25 times the covalent radii's sum, but none is counted between a compound's cations, and only one for an H on a non-metal. Bader's charges scatter by about 0.1 e between like atoms.", "kicked_mass_Da": 35.5, "depth_of_the_Cl_under_the_highest_atom_Å": 0.0, "bonds_to_the_rest_Å": {"Cl–Hf": [2.5]}, "Bader_charges_e": {"the_kicked_Cl": -0.72, "mean_of_the_atoms_that_hold_it": {"Hf": 2.61}}, "the_slab's_gap_on_these_k_points_eV": 4.3}, "frozen_removal_energy": {"about": "The energy to take the kicked atoms far away with every atom frozen, theirs and the slab's, as single points on the r²SCAN structure. The slab and the free atoms are each neutral, and each the lowest that a few starting spins led to. The other methods start from r²SCAN's electronic states, and only rVV10 has long-range dispersion. Nothing relaxes, so it's more than a desorption energy.", "eV": {"r²SCAN": 5.75, "r²SCAN+rVV10": 5.83, "PBEsol": 5.89, "RPBE": 5.34, "HSE06": 5.68}, "the_methods": "agree that it costs energy", "spread_eV": 0.55, "spread_%_of_r²SCAN's": 9.6, "moments_in_r²SCAN_μB": {"free Cl": 1, "the slab that is left": 1.0}}, "trials_in_r²SCAN": [{"kick_eV": 6.08, "outcome": "Cl comes clear, but would fall back", "after_fs": 66, "steps_calculated": 44, "highest_rise_Å": 2.99, "kinetic_energy_along_the_normal_eV": 2.33, "binding_that_remains_eV": 2.44, "spare_eV": -0.19, "drift_of_the_total_energy_%_of_the_kick": 1.4}, {"kick_eV": 6.414, "outcome": "Cl leaves", "after_fs": 63, "steps_calculated": 42, "highest_rise_Å": 2.99, "kinetic_energy_along_the_normal_eV": 2.67, "binding_that_remains_eV": 2.44, "spare_eV": 0.14, "drift_of_the_total_energy_%_of_the_kick": 1.3}, {"kick_eV": 6.767, "outcome": "Cl leaves", "after_fs": 61, "steps_calculated": 41, "highest_rise_Å": 3.03, "kinetic_energy_along_the_normal_eV": 2.99, "binding_that_remains_eV": 2.41, "spare_eV": 0.49, "drift_of_the_total_energy_%_of_the_kick": 1.3}, {"kick_eV": 8.354, "outcome": "Cl leaves", "after_fs": 53, "steps_calculated": 36, "highest_rise_Å": 3.04, "kinetic_energy_along_the_normal_eV": 4.57, "binding_that_remains_eV": 2.44, "spare_eV": 2.04, "drift_of_the_total_energy_%_of_the_kick": 1.0}], "the_slowest_flight_that_left": {"about": "In r²SCAN, after the kick of 6.414 eV. The rise, the kinetic energy and the pull are along the normal, for the centre of mass of the kicked atoms with any ligands that hung on them, less any that have broken away. Their moment is that within the PAW spheres, which hold only part of it.", "columns": ["fs", "rise_Å", "kinetic_energy_eV", "the_cell's_potential_energy_eV", "pull_back_eV_per_Å", "moment_μB"], "rows": [[8.8, 0.51, 5.86, 0.56, 1.69, 0.0], [17.8, 1.0, 5.0, 1.36, 1.71, 0.0], [28.3, 1.52, 4.18, 2.14, 1.4, 0.0], [38.8, 2.0, 3.57, 2.77, 1.12, 0.0], [50.8, 2.51, 3.06, 3.3, 0.9, 0.0]], "hardest_pull_eV_per_Å": 1.8, "at_a_rise_of_Å": 0.76, "as_Cl_comes_clear": {"angle_from_the_normal_deg": 7, "kinetic_energy_of_its_sideways_motion_eV": 0.04, "kinetic_energy_of_the_slab_eV": 0.09, "largest_move_of_an_atom_of_the_slab_Å": 0.34}}, "least_energy_of_a_particle_that_could_give_the_kick": {"about": "By the kinematics of one elastic head-on collision, from the r²SCAN threshold. They hold only for one direct hit from behind the atom, as by an electron that has crossed a thin foil, and aren't thresholds for a plasma's ions.", "an_ion_eV": {"He": 17.2, "Ne": 6.78, "Ar": 6.29, "Kr": 7.51, "Xe": 9.37}, "an_electron_keV": 92.9}, "tests_of_the_method": {"The frozen removal energy in r²SCAN on a shifted 2×2 mesh": {"eV": 5.77, "difference_eV": 0.01, "difference_%": 0.2}, "The whole search in r²SCAN with half the time step": {"eV": 6.26, "difference_eV": -0.01, "difference_%": -0.1, "between_eV": [6.093, 6.428]}}, "structure": {"about": "In Å, with atoms counted from 0.", "cell": [[11.045, 0.0, 0.0], [-0.301, 10.819, 0.0], [0.0, 0.0, 26.9]], "symbols": ["O", "O", "O", "Hf", "Hf", "O", "O", "O", "Hf", "O", "Hf", "Hf", "O", "O", "O", "O", "O", "Hf", "O", "Hf", "Hf", "O", "O", "O", "O", "O", "O", "Hf", "O", "O", "Hf", "O", "Hf", "Hf", "O", "Hf", "O", "O", "O", "Hf", "O", "H", "H", "O", "H", "H", "O", "H", "H", "O", "Hf", "O", "O", "O", "O", "O", "Hf", "Hf", "O", "O", "Hf", "O", "O", "Hf", "O", "O", "O", "O", "Hf", "O", "Hf", "O", "Hf", "O", "O", "O", "O", "Hf", "O", "Hf", "O", "Hf", "Hf", "O", "O", "O", "O", "Hf", "O", "O", "O", "Hf", "O", "O", "H", "H", "O", "H", "H", "H", "O", "Cl", "H", "H"], "positions": [[4.261, 1.958, 4.916], [9.528, 8.735, 4.066], [10.165, 4.413, 4.75], [1.026, 4.792, 4.981], [-0.088, 9.996, 4.558], [4.146, 7.474, 2.655], [6.901, 8.256, 4.61], [1.971, 3.436, 3.627], [3.057, 7.979, 4.209], [5.046, 4.194, 6.951], [2.333, 1.742, 4.914], [5.618, 2.347, 6.356], [9.872, 0.572, 5.287], [7.57, 2.533, 5.751], [1.544, 9.102, 3.87], [0.983, 5.385, 6.872], [2.018, 6.307, 4.3], [8.725, 8.243, 5.782], [9.403, 6.454, 6.39], [8.717, 4.309, 6.109], [5.617, 9.168, 6.042], [10.53, 9.066, 6.431], [4.279, 2.08, 8.061], [5.564, 0.263, 6.567], [1.72, 0.124, 5.932], [3.958, 7.954, 6.117], [6.887, 7.56, 6.973], [8.797, 1.012, 6.78], [7.66, 9.826, 6.836], [9.74, 2.813, 7.216], [-0.152, 6.857, 7.828], [7.726, 4.499, 7.956], [0.732, 10.249, 7.7], [0.517, 3.438, 7.92], [1.548, 3.061, 6.13], [6.206, 5.764, 7.69], [1.466, 8.172, 7.661], [6.846, 1.814, 8.203], [5.192, 9.052, 8.168], [3.387, 7.977, 8.179], [6.962, 5.309, 5.578], [6.879, 6.044, 4.958], [6.892, 8.544, 3.691], [1.034, 0.885, 3.479], [0.503, 1.544, 3.021], [2.618, 3.776, 3.006], [4.565, 9.685, 4.312], [4.377, 10.627, 4.22], [3.936, 6.808, 2.0], [4.178, 6.116, 8.325], [4.028, 4.005, 8.751], [9.411, 8.089, 8.779], [9.95, 0.168, 8.257], [10.307, 5.039, 8.591], [5.763, 4.239, 9.612], [2.795, 10.169, 8.545], [5.156, 0.3, 8.627], [7.381, 8.693, 8.74], [0.963, 1.474, 8.33], [3.892, 2.862, 11.332], [7.471, 3.124, 9.612], [-0.07, 3.151, 10.218], [0.395, 6.866, 9.906], [4.17, 4.628, 12.744], [6.746, 6.882, 9.46], [0.451, 9.907, 9.721], [4.408, 0.194, 10.508], [6.678, 10.45, 9.485], [10.783, 1.063, 9.978], [8.28, 4.695, 10.791], [10.223, 5.151, 10.57], [8.854, 1.725, 10.246], [2.251, 10.091, 10.742], [2.099, 3.838, 9.15], [6.562, 1.859, 11.083], [7.953, 8.76, 10.807], [3.013, 8.107, 10.233], [10.158, 8.593, 10.732], [5.858, 5.343, 11.843], [7.429, 6.694, 11.37], [5.049, 2.792, 13.574], [7.914, 0.13, 11.121], [4.943, 1.314, 12.09], [1.566, 1.223, 11.054], [9.624, 10.516, 11.362], [6.246, 10.688, 12.674], [0.75, 5.051, 11.791], [1.852, 3.317, 11.15], [9.463, 6.836, 11.585], [3.197, 5.178, 11.001], [0.994, 8.603, 11.841], [1.925, 6.802, 11.361], [2.985, 6.427, 13.134], [2.339, 3.598, 13.225], [1.674, 4.16, 13.645], [5.49, 2.933, 14.42], [6.721, 7.685, 12.942], [6.224, 7.211, 13.628], [5.785, 4.894, 10.917], [6.18, 9.759, 12.98], [3.126, 10.667, 12.679], [5.059, 5.453, 14.935], [3.129, 6.874, 13.976], [2.556, 10.675, 13.458]], "held_atoms": [0, 1, 2, 3, 4, 5, 6, 7, 8, 9, 10, 11, 12, 13, 14, 15, 16, 17, 18, 19, 20, 21, 22, 23, 24, 25, 26, 27, 28, 29, 30, 31, 32, 33, 34, 35, 36, 37, 38, 39, 40, 41, 42, 43, 44, 45, 46, 47, 48], "kicked_atoms": [101], "direction_of_the_kick": [0, 0, 1], "moves_of_over_0.2_Å_by_the_end_of_the_trial_at_6.414_eV": {"O 92": [0.21, -0.05, 0.18], "H 95": [-0.16, 0.01, 0.17], "H 97": [0.27, 0.09, 0.19], "Cl 101": [-0.15, -0.11, 2.99], "H 102": [0.05, -0.12, 0.23]}}, "notes_on_the_results": {"doubts": ["At 6.414 eV, Cl came clear with no moment, though it has an odd number of electrons when neutral. So it's probably an ion there, and the binding that remains, 2.44 eV (38% of the kick), includes the cost of making it neutral. As an ion, it may leave after a weaker kick."]}, "run_times": ["r²SCAN relaxation in VASP (104 atoms): 972 s on 32 vCPUs (AMD EPYC).", "single point in VASP (r²SCAN), 10 runs (103 to 104 atoms): 88 to 495 s each on 32 vCPUs (AMD EPYC, Intel Xeon).", "single points of a free atom or molecule in VASP, in several spin states (r²SCAN) (1 atoms): 31 s on 16 vCPUs (AMD EPYC).", "a leg of a r²SCAN trajectory in VASP, 6 runs (104 atoms): 1,959 to 3,003 s each on 32 vCPUs (AMD EPYC, Intel Xeon).", "single points in VASP (r²SCAN, r²SCAN+rVV10, PBEsol, RPBE), 2 runs (103 to 104 atoms): 160 to 359 s each on 32 vCPUs (AMD EPYC, Intel Xeon).", "single points of a free atom or molecule in VASP, in several spin states (r²SCAN, r²SCAN+rVV10, PBEsol, RPBE) (1 atoms): 41 s on 16 vCPUs (AMD EPYC).", "r²SCAN single point in VASP, with Bader's charges by critic2 (104 atoms): 119 s on 32 vCPUs (AMD EPYC).", "single points in VASP (r²SCAN, HSE06), 2 runs (103 to 104 atoms): 855 to 1,478 s each on 32 vCPUs (AMD EPYC).", "single points of a free atom or molecule in VASP, in several spin states (r²SCAN, HSE06) (1 atoms): 42 s on 16 vCPUs (Intel Xeon)."]}